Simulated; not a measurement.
{"formula": "RbSeBr3", "space_group": "P1", "property": "relaxed structure and formation energy", "method": {"name": "r²SCAN+rVV10", "program": "dft"}, "notes": ["The hull is built from a list of measured and predicted phases of these elements, in the same method. Most of those were relaxed by a learned potential and then loosely by DFT, which in a few left the potential's cell as it was.", "A label such as Rb1 counts that element's sites, in the structure's order.", "The formation energy is relative to bcc Rb, trigonal Se and solid Br₂.", "The gap of a halide in r²SCAN+rVV10 is typically 25 to 35% too narrow, by our tests."], "caution": "Some of these results are doubtful; see the notes after them.", "values": {"formation_energy_eV_per_atom": -0.871, "energy_above_hull_meV_per_atom": 80, "cohesive_energy_eV_per_atom": 2.47, "band_gap_eV": 1.97, "gap_is_direct": false, "least_direct_gap_eV": 2.02, "density_g_per_cm3": 4.01, "volume_Å3_per_atom": 33.47, "magnetic_order": "none", "dimensions_of_bonding": 3, "is_polar": true, "nearest_neighbours_Å": {"Se–Br": 2.42, "Rb–Br": 3.43}, "neighbours": {"Rb1 and Rb2": "9 Br at 3.43 to 4.14 Å and 1 Se at 3.48 to 3.53 Å [1 more Br at 4.44 to 4.55 Å]", "Se1": "4 Br at 2.42 to 2.86 Å and 1 Se at 2.54 Å", "Se2": "3 Br (1 at 2.50, 1 at 2.64 and 1 at 2.71 Å), 1 Se at 2.54 Å and 2 Rb at 3.48 and 3.53 Å", "Br1": "1 Se at 2.59 Å and 3 Rb (1 at 3.57, 1 at 3.63 and 1 at 4.10 Å)", "Br2": "1 Se at 2.42 Å and 2 Rb at 3.45 and 3.53 Å", "Br3 and Br4": "1 Se at 2.50 to 2.71 Å and 4 Rb at 3.52 to 3.92 Å", "Br5": "2 Se at 2.64 and 2.86 Å (55° apart) and 2 Rb at 3.43 and 3.45 Å", "Br6": "1 Se at 2.60 Å and 3 Rb (1 at 3.52, 1 at 3.71 and 1 at 4.14 Å)"}, "lowest_mixture_of_other_formulas": [{"formula": "Rb2SeBr6", "space_group": "Fm-3m", "share_of_atoms": 0.9, "formation_energy_eV_per_atom": -1.057, "structure_is_by_analogy": true}, {"formula": "Se", "share_of_atoms": 0.1}], "energy_above_that_mixture_meV_per_atom": 80}, "structure": {"cell": {"a": 7.381, "b": 8.139, "c": 7.606, "alpha": 108.16, "beta": 109.83, "gamma": 114}, "sites": [["Rb", "1a", 0, 0, 0], ["Rb", "1a", 0.0755, 0.5759, 0.5234], ["Se", "1a", 0.5418, 0.3009, 0.8018], ["Se", "1a", 0.5439, 0.2173, 0.4517], ["Br", "1a", 0.0891, 0.0401, 0.5783], ["Br", "1a", 0.5148, 0.5968, 0.9279], ["Br", "1a", 0.5246, 0.5028, 0.4074], ["Br", "1a", 0.5554, 0.0455, 0.0907], ["Br", "1a", 0.5652, 0.9598, 0.5876], ["Br", "1a", 0.9988, 0.554, 1.0314]], "relaxed_in": "r²SCAN+rVV10", "before_relaxation": {"source": "a calculated one from the Alexandria database", "space_group": "P1", "cell": {"a": 7.669, "b": 8.027, "c": 8.141, "alpha": 101.58, "beta": 111.2, "gamma": 114.67}, "sites": [["Rb", "1a", 0, 0, 0], ["Rb", "1a", 0.0257, 0.5531, 0.4617], ["Se", "1a", 0.5059, 0.2879, 0.7785], ["Se", "1a", 0.5173, 0.2231, 0.4533], ["Br", "1a", 0.0769, 0.036, 0.594], ["Br", "1a", 0.4643, 0.5766, 0.8713], ["Br", "1a", 0.471, 0.4896, 0.3713], ["Br", "1a", 0.5427, 0.0727, 0.1449], ["Br", "1a", 0.5517, 0.9752, 0.6345], ["Br", "1a", 0.9405, 0.5272, 0.9889]]}}, "notes_on_the_results": {"notes": ["DFT reaches this structure both by itself and after a learned potential has taken the relaxation's first steps. No distortion of lower symmetry was looked for, except any that an order of spins or orbitals brings, so the crystal may be unstable against one.", "The crystal's relaxation moved far from the starting structure.", "Through its 4 Br, Se1 shares a corner with 1 Se (Se–Br–Se 55°). Through its 3 Br, Se2 shares a corner with 1 Se (Se–Br–Se 55°). That count leaves out Rb.", "Another structure of this formula, one from the Materials Project in space group P2_1/m, lies 12 meV per atom above the crystal.", "No moments survive from a start with parallel spins.", "The band gap is indirect, from the zone-boundary point k = (0.5, 0, 0) to a point near k = (0.08, 0.5, −0.29). The least direct gap lies at a point near k = (0.08, 0.5, −0.35). Here k is in the reciprocal axes of the conventional cell."], "on_the_method": {"known_error": "On compounds with a large volume per atom in our tests, it missed measured formation enthalpies by 0.06 eV per atom and volumes by 1.7% on average. Its competing phases and elements may have used any of our builds. Put on one zero, their energies agreed within 0.13 meV per atom in nine of ten, but about one magnetic run in fifty ended in another state."}}, "run_times": {"relaxation_and_ground_state": ["The learned potential PET-MAD, first guess at the structure, which DFT may not use (10 atoms): 10 s on 4 vCPUs (AMD EPYC).", "r²SCAN+rVV10 single point (10 atoms, 3×3×3 k-mesh, spin-polarised): 40 s on 4 vCPUs (Intel Xeon).", "r²SCAN+rVV10 single point, 2 runs (10 atoms): 13 s (3×3×3 k-mesh, spin-polarised) and 16 s (5×5×5 k-mesh) on 16 vCPUs (Intel Xeon).", "r²SCAN+rVV10 relaxation, 4 runs (10 atoms): from 10 s (3×3×3 k-mesh, 2 steps) to 31 s (3×3×3 k-mesh, 13 steps) on 16 vCPUs (Intel Xeon), summing to 93 s.", "r²SCAN+rVV10 single point with band energies, 3 runs (10 atoms, 36 k-points): from 9 s (bands at 126 k-points) to 24 s (bands at 59 k-points) on 16 vCPUs, summing to 42 s.", "Together these used 47 vCPU-minutes."]}}